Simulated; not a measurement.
{"formula": "Cs2BeVS4", "space_group": "Fddd", "property": "plasma frequency and Fermi velocity", "method": {"name": "r²SCAN+rVV10", "program": "The DFT code and BoltzTraP2 26.3.1", "known_error": "In our tests on 28 metals, its plasma frequencies missed the measured ones by 13% in the median and were mostly too high, most of all in the magnets Fe and FeSn, at 1.7 and 2.6 times the measured."}, "notes": ["BoltzTraP2 interpolated the bands from 237 irreducible k-points. The sums over the Fermi surface are at 300 K, without spin–orbit coupling. The plasma frequency is Drude's, unscreened. All electrons are taken to have one mean free path λ, which isn't calculated. Correlations that make electrons heavier are left out.", "These are the figures of the magnetic order that is given, and can change much with that order.", "The remaining notes are on the crystal's structure and ground state.", "Without a U, r²SCAN+rVV10 can turn an insulating sulfide or selenide with moments into a metal, as r²SCAN did GaV₄S₈ in our tests, though most such metals had no gap in HSE06 either.", "r²SCAN+rVV10 can give a metal moments that are too large, or that the real one lacks, and can choose the wrong order."], "caution": "Some of these results are doubtful; see the notes after them.", "values": {"plasma_frequency_eV": 1.15, "rms_fermi_velocity_1e5_m_per_s": 1.98, "resistivity_times_mean_free_path_1e-16_ohm_m2": 80.9, "lowest_plasma_frequency_eV": 0.23, "highest_plasma_frequency_eV": 1.96, "resistivity_times_mean_free_path_along_best_axis_1e-16_ohm_m2": 28.1, "resistivity_times_mean_free_path_along_worst_axis_1e-16_ohm_m2": null, "spin_polarisation_of_current_percent": 100}, "structure": {"origin_choice": 2, "cell": {"a": 5.473, "b": 13.649, "c": 24.389}, "sites": [["Cs", "16g", 0.125, 0.125, 0.3008], ["Be", "8a", 0.125, 0.125, 0.125], ["V", "8b", 0.125, 0.125, 0.625], ["S", "32h", 0.1151, 0.2872, 0.4232]], "relaxed_in": "r²SCAN+rVV10", "starting_structure": "a calculated one from the Alexandria database"}, "ground_state": {"method": "r²SCAN+rVV10", "program": "dft", "energy_above_hull_meV_per_atom": 46, "magnetic_order": "ferromagnetic", "kind_of_order_is_decided_in_this_method": false}, "notes_on_the_results": {"notes": ["The plasma frequency is 1.96 eV along a, 0.24 along b and 0.23 along c, with a root mean square of 1.15.", "The resistivity times λ is 28.1 × 10⁻¹⁶ Ω m² along a, 1300 along c and 1300 along b, with a harmonic mean of 80.9. A product of over 999 isn't given as a value, since it is only rough, and the k-mesh's noise can make it far too low.", "The mean plasma frequency is 1.15 eV for the majority spin and 0.00 eV for the minority spin, which add in squares. In these sums the two spins have 0.36 and 0.00 states per eV and atom. With one relaxation time, the current's spin polarisation is 100%, in favour of the majority spin.", "Its free electrons move almost only along one direction. Such a metal often opens a gap by a Peierls distortion, which needs a larger cell or less symmetry than the relaxation allows.", "The remaining notes are on the crystal's structure and ground state.", "The magnetic order is undecided, since the lowest states are too close to rank with confidence."]}, "run_times": {"this_property": ["r²SCAN+rVV10 single point with band energies, 5 runs (16 atoms, 240 k-points, spin-polarised): from 31 s (bands at 42 k-points) to 83 s (bands at 320 k-points) on 16 vCPUs, summing to 5.0 min.", "BoltzTraP2, band interpolation and Boltzmann transport, 3 runs (16 atoms, 4 bands): from 2 s (42 irreducible k-points) to 3 s (112 irreducible k-points) on 4 vCPUs (AMD EPYC), summing to 7 s.", "Together these used 80 vCPU-minutes."]}}